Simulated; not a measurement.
{"title": "The resistivity that dilute H adds to Ag", "method": "Plane-wave PAW DFT in our DFT code, at 570 eV with a Fermi–Dirac smearing of 0.1 eV. In a small cell of 64 sites, r²SCAN relaxed each defect from one or more shaken starts with no symmetry, and the lowest end was searched for lower electronic and magnetic states in each functional but LAK, which is run without spin, and only where r²SCAN finds no moment. A moment that gains under 0.01 eV is dropped. That form, and up to two within 0.2 eV of it, were then relaxed with their symmetry held in a large cell of 216 sites at the crystal's own lattice, which chose between them. The resistivity is that of a lone defect in the infinite metal, to all orders in the large cell's self-consistent potential (on 3×3×3 k-points), and is averaged over its equivalent sites and orientations. One at.% is one defect for each 100 of the crystal's atoms. PBEsol, RPBE and LAK take the same structure, scaled to their own volume of the crystal. It's the cold, dilute limit, with no phonons, clusters or Kondo effect, and with no spin–orbit coupling unless that is named.", "our tests": "In our r²SCAN tests on about ten symmetric defects in six good metals, a denser mesh or a smearing of 0.04 eV changed the resistivity by at most 2%, and a cell of half the size by at most 4% (or 5% for one very weak scatterer). On 28 impurities' places, about twice as many fresh starts of the same kinds found nothing lower by more than about 0.01 eV, but other kinds of start often did. The functionals' spread is no bound on the error. Every guest between the sites also had a separate search, which began with it in a host atom's place. That found a lower form for about one in twelve, all in compounds, and their records give that form or tell of it. About half of all the guests between the sites also had a wider search in VASP, which led to a form lower than ours for about 4% of them, so some of the rest probably have one too. Where H, B, C, N, O, F, P, S, Cl or Ar stands for a host atom, it was also searched from farther off that site. That found a lower form or pair at about one site in five, as their records say. Other guests had that search only in a few roomy hosts. About 600 of the searched sites also had a wider search in VASP, which led to a still lower form or pair at about 4% of them, so some of the rest probably have one too.", "lab check": "This method passed its lab check on elemental metals. The main method differed from the measured residual resistivities of 67 solutes and vacancies, in 12 elemental metals, by 30% on average, where our limit for passing is 35%. The 6 vacancies were off by a factor of 1.6 on average (5 too high), and the 12 solutes in cobalt by a factor of 1.6 on average (11 too low). The worst was a magnetic solute, too low by a factor of 4.9 in r²SCAN, but within a quarter in three other functionals. The main method differed from 6 less certain values, among them Ru's only two, by a factor of 2.3 on average. We found no measurement for Rh, Ir or a compound.", "host": {"formula": "Ag", "structure": "fcc", "space group": "Fm-3m (225)", "a, b and c in r²SCAN, Å": [4.105, 4.105, 4.105]}, "defects": [{"defect": "H between the sites", "the added resistivity in the dilute limit, in µΩ·cm per at.%, as a mean over directions": {"r²SCAN": 2.21, "PBEsol": 1.85, "RPBE": 2.31, "LAK": 2.81}, "the methods' range, as % of their mean": 42, "that resistivity from the small cell, in r²SCAN": {"relaxed": 2.2}, "the relaxed defect, in r²SCAN": {"nearest atoms' distances from it, Å (and those of their sites in the perfect crystal)": ["6 Ag at 2.09 (2.05)"], "largest move of a host atom, Å": 0.04, "swelling of the crystal at a fixed number of sites, Å³, from the stress": 3.3, "Bader charge, e": -0.2}, "search": {"starts": 4, "of which ended in this form": 3, "next lowest ends, in r²SCAN": [{"eV higher, in the large cell": 0.06, "nearest atoms": {"Ag": 4}, "shortest distance, Å": 1.88}]}}, {"defect": "H bound to a vacancy on the Ag site", "the added resistivity in the dilute limit, in µΩ·cm per at.%, as a mean over directions": {"r²SCAN": 3.98, "PBEsol": 3.59, "RPBE": 4.17, "LAK": 4.56}, "the methods' range, as % of their mean": 24, "that resistivity from the small cell, in r²SCAN": {"relaxed": 3.96, "with the host's atoms left on their sites": 4.01}, "the relaxed defect, in r²SCAN": {"nearest atoms' distances from it, Å (and those of their sites in the perfect crystal)": ["4 Ag at 2.05 (2.05)", "1 Ag at 2.10 (2.08)"], "largest move of a host atom, Å": 0.04, "distance from the site's middle, Å": 2.03, "swelling of the crystal at a fixed number of sites, Å³, from the stress": -3.2, "Bader charge, e": -0.21}, "search": {"starts": 4, "of which ended in this form": 2, "next lowest ends, in r²SCAN": [{"eV higher, in the large cell": 0.04, "nearest atoms": {"Ag": 3}, "shortest distance, Å": 1.88}]}}], "where it sits": {"about": "Each place's energy over the lowest one's, in eV, with any host atom that it replaces returned to the crystal. Vibrations are left out, and this doesn't say how much dissolves.", "between the sites": {"r²SCAN": 0.0, "PBEsol": 0.0, "RPBE": 0.0}, "bound to a vacancy on the Ag site": {"r²SCAN": 0.68, "PBEsol": 0.83, "RPBE": 0.53}}, "series": ["The resistivity of H between the sites in conductors for wiring", "The resistivity of foreign atoms between the sites of Ag", "The resistivity of H in place of an atom in conductors for wiring", "The resistivity of foreign atoms on the Ag site of Ag"], "structures, in r²SCAN": {"crystal": {"primitive vectors, Å": [[0.0, 2.0523, 2.0523], [2.0523, 0.0, 2.0523], [2.0523, 2.0523, 0.0]], "atoms, Å": ["Ag 0 0 0"], "supercell, in primitive vectors": [[6, 0, 0], [0, 6, 0], [0, 0, 6]]}, "H between the sites": {"place in the crystal, Å": [2.052, 2.052, 2.052], "nearest atoms, from there": ["H 0 0 0", "Ag 0 0 -2.094", "Ag 0 -2.094 0", "Ag 2.094 0 0", "Ag -2.094 0 0", "Ag 0 2.094 0", "Ag 0 0 2.094", "Ag -2.064 -2.064 -2.064", "Ag 2.064 2.064 -2.064", "Ag 2.064 -2.064 2.064", "Ag 2.064 2.064 2.064", "Ag -2.064 -2.064 2.064", "Ag -2.064 2.064 -2.064", "Ag -2.064 2.064 2.064", "Ag 2.064 -2.064 -2.064"]}, "H bound to a vacancy on the Ag site": {"place in the crystal, Å": [0.0, 0.0, 0.0], "nearest atoms, from there": ["H 0 -2.027 0", "Ag 2.027 2.024 0", "Ag 0 2.024 -2.027", "Ag 0 2.024 2.027", "Ag -2.027 2.024 0", "Ag -2.049 -2.014 0", "Ag 0 -2.014 2.049", "Ag 0 -2.014 -2.049", "Ag 2.049 -2.014 0", "Ag 2.043 0.015 2.043", "Ag -2.043 0.015 -2.043", "Ag -2.043 0.015 2.043", "Ag 2.043 0.015 -2.043", "Ag 0 4.09 0", "Ag 0 0.005 4.097", "Ag -4.097 0.005 0", "Ag 4.097 0.005 0", "Ag 0 0.005 -4.097", "Ag 0 -4.131 0"]}}, "run_times": ["r²SCAN relaxation of the perfect crystal in our DFT code (1 atoms): 7 s on 8 vCPUs (AMD EPYC).", "r²SCAN relaxations from several starts, without symmetry, in our DFT code, 2 runs (64 to 65 atoms): 1,061 to 3,601 s each on 16 vCPUs (AMD EPYC, Intel Xeon).", "r²SCAN relaxation in our DFT code, 4 runs (216 to 217 atoms): 169 to 757 s each on 16 vCPUs (AMD EPYC, Intel Xeon, Intel Xeon 6975P-C).", "r²SCAN search for lower electronic states in our DFT code, 2 runs (64 to 65 atoms): 650 to 1,068 s each on 16 vCPUs (AMD EPYC 9755, Intel Xeon).", "PBEsol stresses of the perfect crystal, for its volume, in our DFT code (1 atoms): 8 s on 8 vCPUs (AMD EPYC).", "PBEsol search for lower electronic states in our DFT code, 2 runs (64 to 65 atoms): 492 to 527 s each on 16 vCPUs (Intel Xeon, Intel Xeon Platinum 8488C).", "RPBE stresses of the perfect crystal, for its volume, in our DFT code (1 atoms): 8 s on 8 vCPUs (AMD EPYC).", "RPBE search for lower electronic states in our DFT code, 2 runs (64 to 65 atoms): 260 to 271 s each on 16 vCPUs (AMD EPYC, Intel Xeon 6975P-C).", "r²SCAN residual resistivity in our DFT code, 4 runs (64 to 217 atoms): 40 to 297 s each on 16 vCPUs (AMD EPYC, Intel Xeon 6975P-C, Intel Xeon Platinum 8488C).", "PBEsol residual resistivity in our DFT code (217 atoms): 1,036 s on 16 vCPUs (Intel Xeon).", "RPBE residual resistivity in our DFT code (217 atoms): 571 s on 16 vCPUs (Intel Xeon 6975P-C).", "LAK stresses of the perfect crystal, for its volume, in our DFT code (1 atoms): 7 s on 8 vCPUs (AMD EPYC).", "LAK residual resistivity in our DFT code (217 atoms): 756 s on 16 vCPUs (Intel Xeon).", "r²SCAN single point on the perfect supercell in our DFT code, 2 runs (64 to 216 atoms): 25 to 30 s each on 16 vCPUs (AMD EPYC, Intel Xeon).", "PBEsol single point on the perfect supercell in our DFT code (216 atoms): 34 s on 16 vCPUs (AMD EPYC).", "RPBE single point on the perfect supercell in our DFT code (216 atoms): 40 s on 16 vCPUs (AMD EPYC).", "r²SCAN stresses of the perfect crystal, for its volume, in our DFT code (1 atoms): 6 s on 8 vCPUs (AMD EPYC).", "r²SCAN residual resistivity in our DFT code, in which at least one calculation stopped for want of memory: 284 s on 16 vCPUs (AMD EPYC).", "r²SCAN residual resistivity in our DFT code (216 atoms): 31 s on one H100.", "PBEsol residual resistivity in our DFT code, in which at least one calculation stopped for want of memory: 543 s on 16 vCPUs (Intel Xeon).", "PBEsol residual resistivity in our DFT code (216 atoms): 25 s on one H100.", "RPBE residual resistivity in our DFT code, in which at least one calculation stopped for want of memory: 219 s on 16 vCPUs (AMD EPYC).", "RPBE residual resistivity in our DFT code (216 atoms): 23 s on one H100.", "LAK residual resistivity in our DFT code, in which at least one calculation stopped for want of memory: 670 s on 16 vCPUs (AMD EPYC 9755).", "LAK residual resistivity in our DFT code (216 atoms): 35 s on one H100."]}